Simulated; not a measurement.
{"formula": "CuN3", "space_group": "I4_1/amd", "property": "the gap and the moments in a hybrid functional", "method": {"name": "a hybrid functional, starting from the crystal as relaxed in r²SCAN", "program": "dft", "settings": {"hybrid": "r2SCANh"}, "run_in": "r²SCANh", "as_run": ["The DFT code calculated the crystal as relaxed in r²SCAN, with no atom moved, in r²SCANh, which has 10% exact exchange at every range, with the rest of exchange and correlation from r²SCAN."], "in_general": "Bands and any moments are made self-consistent in the hybrid from the ground state's magnetic order, with atoms held and without spin–orbit coupling. The less a crystal screens, the more exact exchange it needs. In our tests against 125 nonmagnetic solids' measured gaps, HSE06 was mostly nearer where PBE0 gave under 5 eV, which averaged 0.5 too wide. PBE0 was nearer above. Beyond 6.5 eV both fell short. The DFT code gives the levels and the moments, and our own scripts find the band edges among them."}, "notes": ["The DFT code calculated the crystal as relaxed in r²SCAN, with no atom moved, in r²SCANh, which has 10% exact exchange at every range, with the rest of exchange and correlation from r²SCAN."], "values": {"band_gap_by_r²SCANh_in_eV": 2.07}, "structure": {"origin_choice": 2, "cell": {"a": 8.355, "c": 5.779}, "sites": [["Cu", "8c", 0, 0, 0], ["N", "8d", 0, 0, 0.5], ["N", "16h", 0, 0.0562, 0.6864]], "relaxed_in": "r²SCAN", "starting_structure": "a measured one from the Crystallography Open Database"}, "notes_on_the_results": {"notes": ["Band gap (r²SCANh): 2.07 eV, direct, at Γ. r²SCAN's own gap is 1.38 eV, and direct."]}, "run_times": {"this_calculation": ["r²SCANh single point with band energies (16 atoms, 5×5×5 k-mesh, bands at 3 k-points): 2.8 min on 16 vCPUs (Intel Xeon)."]}}